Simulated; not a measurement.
{"material": "amorphous Ge₃₀As₂₈Si₁₂Se₃₀", "nominal_atomic_percent": {"As": 28.0, "Ge": 30.0, "Se": 30.0, "Si": 12.0}, "how_its_cells_were_made": "A learned potential (a NEP) cooled 6 melts of about 100 atoms (starting temperature 1200 K) at 0.7 K/ps, under 0.3 GPa, and another, PET-MAD, annealed them. VASP, in r²SCAN+rVV10 without spin, then relaxed each glass's atoms and volume at 0 K. The melts were cooled under a load, which was chosen to bring six trial glasses near their measured densities. So fast a quench leaves more disorder than a real glass has, and the composition may really crystallise or unmix.", "cell": "Number 1 of 6. One cell's values scatter about the glass's.", "atoms_in_the_cell": {"As": 28, "Ge": 30, "Se": 30, "Si": 12}, "structure": {"method": "A learned potential's quench, last relaxed in r²SCAN+rVV10 by our DFT code.", "cubic_cell_side_angstrom": 13.767, "positions_angstrom": {"As": [[4.81, 5.66, 8.42], [3.23, 10.41, 12.52], [10.25, 12.53, 5.17], [6.78, 3.73, 1.21], [1.97, 8.21, 9.82], [1.12, 6.88, 1.66], [10.14, 12.96, 12.31], [6.79, 1.38, 0.32], [2.34, 0.87, 11.34], [10.29, 2.82, 13.09], [10.37, 13.08, 8.82], [5.27, 3.83, 11.13], [8.23, 6.19, 12.44], [5.95, 6.72, 6.56], [0.83, 8.42, 13.5], [10.27, 5.63, 1.71], [3.28, 5.69, 1.5], [10.58, 9.14, 12.82], [6.92, 11.57, 13.03], [13.33, 1.53, 13.77], [13.68, 3.09, 1.88], [12.24, 8.15, 0.52], [6.94, 9.25, 13.76], [1.85, 0.47, 0.02], [4.01, 6.61, 13.14], [8.23, 5.12, 10.23], [11.66, 5.93, 13.49], [4.63, 12.28, 13.36]], "Ge": [[7.26, 4.84, 5.22], [13.57, 9.93, 9.08], [7.87, 0.98, 5.96], [12.16, 13.57, 10.64], [6.59, 9.74, 2.48], [13.28, 4.42, 10.25], [6.06, 13.15, 3.36], [0.7, 1.94, 4.94], [5.46, 12.66, 9.15], [3.14, 3.06, 12.12], [2.45, 6.37, 8.15], [10.81, 10.44, 3.81], [9.45, 3.09, 10.82], [12.24, 13.75, 1.61], [0.05, 5.02, 0.46], [4.47, 7.27, 2.91], [9.43, 11.48, 10.42], [11.45, 3.93, 6.03], [6.89, 11.12, 10.58], [6.58, 9.23, 7.12], [4.12, 7.67, 5.28], [1.21, 4.63, 12.08], [10.73, 7.13, 4.66], [11.38, 9.87, 10.59], [6.25, 1.67, 11.72], [10.19, 6.14, 8.83], [9.77, 0.18, 2.41], [6.05, 5.14, 13.03], [4.62, 13.63, 11.29], [1.63, 1.73, 8.54]], "Se": [[12.83, 5.32, 4.32], [9.38, 5.66, 6.32], [3.25, 2.34, 0.65], [0.07, 13.58, 3.56], [5.97, 8.81, 10.19], [9.19, 8.42, 8.87], [5.71, 13.31, 6.01], [3.9, 9.47, 2.07], [12.7, 6.76, 10.34], [2.09, 0.31, 6.37], [3.39, 11.29, 8.8], [9.35, 11.4, 1.89], [4.08, 1.94, 8.75], [12.65, 1.4, 6.65], [10.38, 2.69, 4.1], [8.04, 1.22, 10.17], [7.15, 3.28, 7.26], [4.1, 3.23, 5.21], [1.93, 7.1, 5.95], [3.67, 0.17, 3.14], [6.81, 7.15, 2.76], [13.49, 11.38, 11.08], [4.72, 9.92, 5.61], [7.27, 1.53, 3.64], [8.88, 9.3, 5.24], [12.14, 8.04, 6.49], [12.93, 11.56, 0.87], [11.53, 2.92, 9.48], [13.36, 11.53, 6.63], [0.89, 4.41, 8.17]], "Si": [[9.14, 0.88, 0.08], [4.0, 0.89, 5.22], [11.08, 11.52, 7.19], [4.62, 8.89, 13.68], [10.34, 9.28, 7.07], [4.87, 3.52, 7.35], [8.85, 4.43, 0.24], [0.97, 6.99, 11.58], [11.65, 4.03, 2.8], [10.83, 11.26, 0.07], [3.85, 9.71, 10.33], [12.45, 13.27, 5.39]]}}, "density": {"method": "The volume that VASP's r²SCAN+rVV10 gave after the learned potential's quench.", "known_error": "It was about 4% under the measured density in 32 chalcogenide glasses and films.", "g_per_cm3": 4.44}, "thermal_conductivity": {"method": "Calculated by the harmonic theory of Allen and Feldman, in r²SCAN+rVV10 without spin, by our plane-wave PAW DFT code. That relaxed the cell's atoms again at its volume, to 0.003 eV/Å, and found its force constants by perturbation theory, at 300 eV and Γ. They were interpolated to 4×4×4 wavevectors, with the long-ranged forces of the Born charges. A mode's diffusivity sums its couplings to the others by the heat flux, and we gave that sum's delta function a Gaussian's standard deviation of 0.49 meV, which is four spacings of the lower half of the modes. The modes have Bose–Einstein statistics, and the structure is frozen at every temperature. Anharmonicity, the long free paths of sound waves, any electrons' heat and a film's interfaces are left out.", "known_error": "It usually reads low, and it failed its check on changes. For about 35 chalcogenide glasses and films at room temperature, it gave a median of about 0.75 of the measured value, and 0.6 to 1.15 for eight in ten. Most bulk selenides read about 0.7, as did Ge₂Sb₂Te₅, the best-measured film, while one laboratory's films and two Te-rich glasses mostly read high. It followed the changes among bulk Ge–Ga–Se glasses, but among like tellurides it did worse than assuming none. Other temperatures are unchecked, and many such glasses soften or crystallise below 600 K.", "at_300_k_w_per_m_k": 0.188, "along_x_y_and_z_at_300_k_w_per_m_k": [0.184, 0.189, 0.19], "by_temperature_w_per_m_k": {"100 K": 0.166, "150 K": 0.178, "200 K": 0.184, "250 K": 0.186, "300 K": 0.188, "400 K": 0.189, "500 K": 0.19, "600 K": 0.19}}, "dielectric_response": {"method": "Perturbation theory in r²SCAN+rVV10 by our DFT code, on one shifted k-point, with the ions' part from the harmonic modes at Γ. One soft mode can dominate that part in a cell.", "known_error": "These weren't checked against measurements, and defect levels in a quenched cell's gap can inflate them. In 99 chalcogenide cells the electronic constant was a median 6% above that of a method in VASP, and the static one 9%. In this cell, the program warned that the k-points may be too few for this response.", "electronic_dielectric_constant": 10.9, "static_dielectric_constant": 16.7, "mean_born_charges_e": {"As": -0.59, "Ge": 1.72, "Se": -1.9, "Si": 1.83}}, "run_times": ["r²SCAN+rVV10 relaxation, perturbation theory with a field and Allen–Feldman sums in our DFT code (100 atoms): 885 s on 16 vCPUs (AMD EPYC)."]}